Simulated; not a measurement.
{"formula": "OsF6", "space_group": "Pnma", "property": "magnetic ground state among collinear orders", "method": {"name": "r²SCAN+rVV10", "program": "dft", "known_error": "On insulators without a U in our tests, it told rightly whether a magnet has a net moment or is an antiferromagnet in 124 of 135, missed measured ordered moments by 0.4 μB on average, and gave an order to 9 of 22 that really have none. Its competing phases and elements may have used any of our builds. Put on one zero, their energies agreed within 0.13 meV per atom in nine of ten, but about one magnetic run in fifty ended in another state."}, "notes": ["The moments are spins alone, and a site's is that within a sphere whose radius is about 0.4 of its atom's shortest bond. That holds only a third to three quarters of a 4d or 5d ion's spin.", "A label such as F1 counts that element's sites, in the structure's order.", "The values with spin–orbit coupling rest on a further run, with no atom moved and the spins started along c. All the others leave it out.", "Without a U, the gap in r²SCAN+rVV10 of a compound with moments on an open d shell can be several times too narrow.", "The magnetic orders were compared without spin–orbit coupling, which is strong on Os, and can change which is lowest."], "caution": "Some of these results are doubtful; see the notes after them.", "structure": {"cell": {"a": 9.132, "b": 8.38, "c": 4.82}, "sites": [["Os", "4c", 0.1275, 0.25, 0.0869], ["F", "4c", 0.0079, 0.25, 0.7777], ["F", "4c", 0.247, 0.25, 0.3967], ["F", "8d", 0.0117, 0.0947, 0.242], ["F", "8d", 0.2437, 0.0948, 0.9334]], "relaxed_in": "r²SCAN+rVV10", "starting_structure": "a measured one from the Crystallography Open Database"}, "values": {"magnetic_order": "antiferromagnetic", "kind_of_order_is_decided_in_this_method": false, "net_moment_μB_per_formula_unit": 0.0, "site_moments_μB": {"Os": [0.87, -0.87], "F1": [0.11, -0.11], "F2": [0.11, -0.11], "F3": [0.09, -0.09, 0.06, -0.06], "F4": [0.1, -0.1, 0.06, -0.06]}, "with_spin_orbit": {"sizes_of_spin_moments_μB": {"Os": 0.84}}, "without_it_on_the_same_k_points": {"sizes_of_spin_moments_μB": {"Os": 0.87}}, "list_of_orders": [{"order": "parallel spins", "energy_meV_per_magnetic_atom": 0}, {"order": "the ground state's order (spins opposed in none of the Os–Os pairs at 4.82 Å, 1/4 at 4.84 Å and none at 5.60 Å)", "energy_meV_per_magnetic_atom": 2.6}, {"order": "spins opposed in all of the Os–Os pairs at 4.82 Å, 1/4 at 4.84 Å and all at 5.60 Å", "energy_meV_per_magnetic_atom": 3.1}, {"order": "spins opposed in all of the Os–Os pairs at 4.82 Å, 1/4 at 4.84 Å and half at 5.60 Å", "energy_meV_per_magnetic_atom": 3.3}]}, "ground_state": {"method": "r²SCAN+rVV10", "program": "dft", "energy_above_hull_meV_per_atom": 0}, "notes_on_the_results": {"notes": ["By their coarse meshes of k-points, the list's energies can be several meV off.", "Its volume ends 7% smaller than in the measured structure from which it began. The calculation leaves out thermal and zero-point expansion.", "The magnetic order is undecided, since the lowest states are too close to rank with confidence. One of them has a net moment of 2.0 μB per formula unit, and the values are for another. Spins are parallel out to 4.82 Å, and opposed in half of the Os–Os pairs at 4.87 Å and in half at 5.33 Å. The spins form (010) layers 4.2 Å apart, two up and two down.", "No state is clearly lower than this one, of those found from 14 collinear starts. The list's distances and energies, per Os, are from rougher runs with fewer k-points, on the structure to which parallel spins first relaxed. With the two compared states relaxed and with the full k-points, this state lies 0.8 meV per Os above parallel spins. That is within these runs' error. The list leaves out further states, from +4.7 up.", "Parallel spins gain 4.2 meV per Os when they are relaxed from this order's own structure. The comparison of the orders is with that state, on a finer k-mesh than the other final runs', on whose own mesh it lies 0.8 meV per Os below this one.", "In its magnetic order, a distortion shifts atoms by up to 0.03 Å, which is averaged out in the structure that is given.", "The ground state's band edges weren't searched for again with spin–orbit coupling, so its gap with that may be too wide."]}}